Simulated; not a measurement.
{"formula": "CrNi4Zn3", "space_group": "P4/mmm", "property": "altermagnetism and spin splitting", "method": {"name": "r²SCAN", "program": "dft", "known_error": "Its classing of a given order agreed with a second analysis for all 137 antiferromagnets in our tests, so it is as sure as the calculated order and structure."}, "notes": ["In the calculated order, spins are opposed in all of the Cr–Cr pairs at 2.62 Å and in none at 3.71 Å. The real crystal's pattern can be another.", "The remaining notes are on the crystal's structure and ground state.", "r²SCAN puts the magnetic metals Cr, Fe and Co too low in energy beside many of their compounds, so one that has been made can seem unstable, most of all where that element is among its competing phases.", "r²SCAN can give a metal moments that are too large, or that the real one lacks, and can choose the wrong order."], "structure": {"cell": {"a": 2.623, "c": 13.508}, "sites": [["Cr", "1a", 0, 0, 0], ["Ni", "2h", 0.5, 0.5, 0.129], ["Ni", "2h", 0.5, 0.5, 0.3762], ["Zn", "1b", 0, 0, 0.5], ["Zn", "2g", 0, 0, 0.2534]], "relaxed_in": "r²SCAN", "starting_structure": "a calculated one from the Alexandria database"}, "values": {"is_altermagnet": false, "largest_spin_moment_within_a_sphere_μB": 2.68}, "ground_state": {"method": "r²SCAN", "program": "dft", "energy_above_hull_meV_per_atom": 13, "magnetic_order": "antiferromagnetic"}, "notes_on_the_results": {"notes": ["It isn't an altermagnet, since a translation takes one spin's atoms to the other's, which makes the two spins' bands the same at every k-point. None of the orders that were searched is one."]}}